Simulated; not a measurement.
{"material": "amorphous SiO₂/largely crystalline HfO₂ with an oxide layer of 50% Ba and 50% Y, at 3.6×10¹⁴ cations/cm²", "family": "thinner and thicker dipole layers between amorphous silica and largely crystalline hafnia", "design": {"dopant": "Y", "codopant": "Ba", "share": 50, "cations": 4}, "added_cations_1e14_per_cm2": {"Ba": 1.81, "Y": 1.81}, "method": "Learned potentials made this structure. NEP89 quenched the two films, and PET-MAD relaxed them, and then, with every mass set to 25 u, melted the middle of the stack at 5000 K, held it at 3200 K for 4.5 ps, cooled it to 1400 K in 9 ps and then to 100 K, and relaxed it. r²SCAN at 500 eV (PAW, Γ point, dipole correction) then relaxed it for up to 12 steps, towards 0.12 eV/Å. Atoms tagged 0 stayed where the potentials put them, and those tagged 2 moved as one body. The undoped stacks' and crystalline oxides' values were calculated beforehand in the DFT code, with the same PAW files. A threshold shift is the vacuum step of a blank, which is the same stack with a layer of HfO₂, less this stack's. The blank's layer has as many cations as this one. What HSE06 adds to the blank is taken from a blank with eight. No cell was tested for whether bonds still join the silica to the hafnia.", "check_against_measurements": "At this dose the method failed its check. With La, Al and Y, mean shifts from the blank were 0.165 V off, where predicting no shift gives 0.166, though the three came out in the measured order. From the stack with no layer, which wasn't the check's zero, they were 0.05 V off. The measured values were interpolated or scaled from other doses, and the other elements and quantities are unchecked at this one. No measured shift was compared for Ba. Measured with Y alone, in other stacks: −0.14 V for 0.1 nm of its oxide, and −0.22 V for 0.7 nm (Zheng et al., IEEE Transactions on Electron Devices, 2022).", "limits": "There is no silicon channel, gate metal or fixed charge, and the layer was put at the interface by hand. The potentials have no explicit long-range electrostatics. PET-MAD's energies favour large dipoles more than r²SCAN's do, so it probably exaggerates differences between layers. The slab's free faces can set its gap. The melt's height is fixed by an assumed volume for each oxide, which the added thickness mostly repeats.", "note": "This is one small glass. Its step scatters from glass to glass by 0.6 to 1.2 V, depending on the layer, so only the mean of many is a prediction. A state's shares are as the DFT code divides it among the atoms, and another division would give other shares.", "zero_of_the_shifts": "The blank only adds HfO₂ to HfO₂, which should shift nothing, yet its vacuum step lies 0.21 ± 0.05 V from that of the stack with no layer, for an unknown cause. So the zero of these shifts is unsure by about that much, and those from the blank were mostly more negative than the measured ones.", "threshold_shift_of_all_cells_V": {"mean": -0.535, "standard_error": 0.074, "cells": 128, "mean_from_the_stack_with_no_layer": -0.322}, "r2SCAN": {"vacuum_step_hafnia_less_silica_eV": -1.089, "slab_gap_eV": 3.851, "highest_filled_state_shares": {"O": 0.95, "Si": 0.01, "Hf": 0.04, "Y": 0.0, "Ba": 0.0}, "lowest_empty_state_shares": {"O": 0.41, "Si": 0.0, "Hf": 0.57, "Y": 0.02, "Ba": 0.0}, "threshold_shift_V": -0.224, "largest_force_left_eV_per_angstrom": 0.048, "dopants": {"Ba": {"effective_coordination_number": 5.74, "oxygen_bond_angstrom": 2.766, "share_of_its_oxygens_on_Si": 0.38, "share_of_its_oxygens_on_Hf": 0.69}, "Y": {"effective_coordination_number": 4.54, "oxygen_bond_angstrom": 2.201, "share_of_its_oxygens_on_Si": 0.3, "share_of_its_oxygens_on_Hf": 0.8}}, "Si_O_Si_bridges": 44, "oxygens_on_one_Si": 8, "O_O_bonds": 0}, "structure_from_the_learned_potentials": {"cell_angstrom": [10.5, 10.5, 28.0], "elements": "O Si O Si O O O Si Si Si Si O O O O O O O Si O O O O O O O O Si Si O O O Si Si Si Si O O O O O Si O Si Si O O Si O O O Si Si Si O O Si O O O O O O O O O O Si Si O O Si O O O O Hf O Hf O Hf O O O O O O O Hf O O O O Hf O Hf Hf Hf Hf Hf O O O O O O O O Hf Hf O O O O O O O O Hf Hf O O Hf O Hf O O Hf O Hf O Hf O O Hf O Hf O Hf Hf O Hf O O O O Y O Ba Y Ba O O", "tags": "111000110111011110001100110111010010110011110001111000000001000001000001122112111111121221121221221122221211112111222112122222222112112122121122111111111", "positions_angstrom": [[9.168, 6.505, 12.267], [4.788, 0.951, 14.711], [6.89, 2.62, 10.03], [8.991, 2.382, 6.428], [5.299, 9.043, 7.327], [9.316, 6.219, 5.342], [6.372, 0.876, 14.461], [8.508, 0.344, 11.456], [4.609, 7.704, 7.91], [2.024, 4.108, 11.575], [4.991, 4.895, 12.577], [1.551, 9.978, 9.997], [9.418, 9.768, 7.689], [1.728, 2.817, 12.515], [6.931, 5.618, 9.733], [0.697, 4.999, 11.892], [4.309, 5.203, 9.593], [3.86, 3.095, 8.215], [1.38, 1.75, 6.786], [6.755, 5.609, 5.334], [2.926, 1.244, 11.009], [4.941, 7.635, 9.504], [10.026, 8.776, 5.34], [5.055, 3.831, 6.075], [6.047, 3.665, 12.272], [8.744, 0.833, 9.917], [8.08, 2.36, 7.781], [5.468, 6.208, 10.1], [9.632, 5.26, 11.434], [9.976, 8.571, 14.822], [10.437, 7.407, 7.539], [3.956, 1.598, 13.437], [5.292, 5.45, 6.008], [2.692, 6.386, 6.358], [2.526, 0.66, 9.51], [8.342, 5.941, 8.967], [5.444, 6.204, 11.726], [9.602, 5.428, 9.818], [0.071, 2.704, 6.7], [8.96, 0.892, 5.723], [2.104, 4.024, 9.954], [2.557, 1.41, 12.609], [8.627, 4.015, 11.748], [0.588, 9.247, 11.103], [9.948, 10.167, 6.191], [8.339, 5.241, 7.526], [8.464, 3.611, 5.508], [7.573, 1.511, 9.036], [7.512, 9.648, 11.739], [1.164, 8.314, 12.225], [6.643, 0.955, 17.142], [4.161, 2.634, 6.693], [5.199, 0.071, 7.842], [8.218, 5.172, 5.908], [0.951, 0.298, 6.188], [2.693, 2.35, 6.021], [10.4, 7.28, 5.908], [2.547, 5.174, 7.452], [3.906, 0.121, 8.82], [10.145, 8.465, 10.032], [8.208, 7.57, 8.808], [5.4, 6.366, 7.374], [3.919, 6.022, 5.324], [6.625, 0.3, 8.549], [1.715, 1.569, 8.35], [3.4, 4.688, 12.228], [4.995, 1.237, 6.716], [9.597, 8.398, 8.539], [3.162, 4.442, 8.779], [3.12, 7.67, 7.252], [1.366, 6.71, 5.507], [7.355, 3.027, 11.528], [5.437, 7.761, 16.853], [1.874, 9.75, 22.671], [1.875, 6.252, 22.676], [3.378, 10.349, 17.918], [4.905, 5.984, 15.921], [1.872, 2.749, 22.672], [7.539, 10.35, 15.799], [0.674, 9.753, 18.994], [5.01, 1.173, 18.202], [3.555, 4.967, 17.137], [6.156, 4.556, 16.648], [5.412, 6.145, 19.043], [5.738, 9.8, 19.047], [4.279, 4.502, 20.662], [8.454, 5.842, 15.012], [9.529, 4.507, 20.661], [3.025, 8.0, 22.247], [7.784, 6.448, 18.01], [1.542, 8.947, 16.42], [9.532, 8.0, 20.662], [3.016, 7.483, 18.18], [3.021, 1.0, 22.244], [6.8, 1.002, 20.859], [10.443, 4.461, 18.034], [0.439, 9.75, 21.142], [5.69, 6.251, 21.146], [6.591, 8.067, 18.487], [1.057, 7.946, 18.191], [9.526, 1.006, 20.659], [1.554, 4.502, 20.857], [9.565, 9.754, 22.61], [9.563, 2.754, 22.612], [1.169, 5.984, 19.048], [9.567, 6.252, 22.618], [9.995, 10.275, 11.915], [3.374, 7.122, 15.352], [3.604, 8.799, 16.501], [6.93, 4.535, 18.406], [6.804, 4.503, 20.856], [4.463, 1.881, 16.015], [1.285, 1.189, 16.534], [7.373, 8.526, 14.899], [4.275, 1.001, 20.662], [7.126, 6.251, 22.675], [4.316, 9.752, 22.62], [7.963, 8.994, 17.398], [0.543, 10.317, 15.126], [8.271, 1.002, 22.244], [3.175, 2.384, 18.292], [4.316, 6.249, 22.615], [8.275, 8.001, 22.246], [1.559, 8.001, 20.856], [3.022, 4.499, 22.246], [7.123, 2.754, 22.673], [6.806, 8.0, 20.858], [5.686, 2.753, 21.146], [7.125, 9.75, 22.672], [1.706, 0.995, 18.481], [7.963, 1.692, 12.255], [5.687, 9.75, 21.147], [0.602, 2.775, 18.952], [9.259, 0.696, 15.303], [0.436, 2.752, 21.143], [8.62, 3.81, 17.722], [8.273, 4.502, 22.245], [1.55, 1.001, 20.855], [3.343, 5.645, 18.934], [0.438, 6.252, 21.146], [5.821, 2.892, 19.037], [8.64, 7.314, 16.181], [4.281, 8.007, 20.665], [4.313, 2.751, 22.614], [0.789, 4.183, 16.356], [4.218, 9.976, 15.072], [2.638, 3.019, 16.298], [1.633, 0.466, 13.565], [7.931, 3.385, 15.044], [8.504, 8.309, 13.055], [1.125, 6.626, 14.118], [5.105, 5.142, 14.155], [10.363, 6.818, 17.091]]}, "structure_after_r2SCAN": {"cell_angstrom": [10.5, 10.5, 28.0], "elements": "O Si O Si O O O Si Si Si Si O O O O O O O Si O O O O O O O O Si Si O O O Si Si Si Si O O O O O Si O Si Si O O Si O O O Si Si Si O O Si O O O O O O O O O O Si Si O O Si O O O O Hf O Hf O Hf O O O O O O O Hf O O O O Hf O Hf Hf Hf Hf Hf O O O O O O O O Hf Hf O O O O O O O O Hf Hf O O Hf O Hf O O Hf O Hf O Hf O O Hf O Hf O Hf Hf O Hf O O O O Y O Ba Y Ba O O", "tags": "111000110111011110001100110111010010110011110001111000000001000001000001122112111111121221121221221122221211112111222112122222222112112122121122111111111", "positions_angstrom": [[9.11, 6.659, 12.061], [4.94, 1.403, 14.581], [6.906, 2.643, 10.03], [8.991, 2.382, 6.428], [5.299, 9.043, 7.327], [9.316, 6.219, 5.342], [6.516, 1.411, 14.303], [8.533, 0.395, 11.428], [4.609, 7.704, 7.91], [1.952, 4.196, 11.531], [4.938, 4.914, 12.549], [1.597, 10.106, 10.092], [9.418, 9.768, 7.689], [1.629, 2.862, 12.387], [6.93, 5.628, 9.738], [0.663, 5.112, 11.907], [4.322, 5.185, 9.589], [3.86, 3.095, 8.215], [1.38, 1.75, 6.786], [6.755, 5.609, 5.334], [3.075, 1.415, 10.933], [4.93, 7.634, 9.5], [10.026, 8.776, 5.34], [5.055, 3.831, 6.075], [6.036, 3.719, 12.256], [8.767, 0.843, 9.881], [8.08, 2.36, 7.781], [5.463, 6.21, 10.092], [9.61, 5.344, 11.398], [10.076, 8.945, 14.768], [10.437, 7.407, 7.539], [3.958, 2.007, 13.39], [5.292, 5.45, 6.008], [2.692, 6.386, 6.358], [2.571, 0.733, 9.512], [8.342, 5.941, 8.967], [5.405, 6.228, 11.717], [9.609, 5.379, 9.774], [0.071, 2.704, 6.7], [8.96, 0.892, 5.723], [2.047, 4.102, 9.917], [2.641, 1.583, 12.508], [8.594, 4.124, 11.8], [0.609, 9.309, 11.098], [9.948, 10.167, 6.191], [8.339, 5.241, 7.526], [8.464, 3.611, 5.508], [7.572, 1.517, 9.036], [7.519, 9.72, 11.721], [1.206, 8.355, 12.183], [6.836, 1.455, 16.981], [4.161, 2.634, 6.693], [5.199, 0.071, 7.842], [8.218, 5.172, 5.908], [0.951, 0.298, 6.188], [2.693, 2.35, 6.021], [10.4, 7.28, 5.908], [2.547, 5.174, 7.452], [3.906, 0.121, 8.82], [10.21, 8.528, 9.99], [8.208, 7.57, 8.808], [5.4, 6.366, 7.374], [3.919, 6.022, 5.324], [6.625, 0.3, 8.549], [1.715, 1.569, 8.35], [3.35, 4.715, 12.186], [4.995, 1.237, 6.716], [9.597, 8.398, 8.539], [3.162, 4.442, 8.779], [3.12, 7.67, 7.252], [1.366, 6.71, 5.507], [7.364, 3.081, 11.525], [5.577, 8.207, 16.705], [2.067, 10.264, 22.469], [2.068, 6.766, 22.473], [3.543, 10.841, 17.718], [5.046, 6.421, 15.714], [2.065, 3.264, 22.47], [7.68, 10.832, 15.62], [0.856, 10.253, 18.791], [5.179, 1.68, 18.004], [3.733, 5.45, 16.949], [6.384, 5.103, 16.475], [5.582, 6.63, 18.856], [5.893, 10.307, 18.85], [4.472, 5.016, 20.46], [8.496, 6.452, 14.777], [9.722, 5.022, 20.458], [3.218, 8.515, 22.045], [7.973, 6.957, 17.936], [1.701, 9.372, 16.269], [9.725, 8.514, 20.46], [3.185, 7.963, 18.014], [3.214, 1.514, 22.042], [6.993, 1.517, 20.656], [10.641, 4.984, 17.809], [0.632, 10.264, 20.94], [5.883, 6.766, 20.944], [6.724, 8.571, 18.328], [1.227, 8.425, 18.034], [9.718, 1.521, 20.457], [1.747, 5.016, 20.655], [9.758, 10.268, 22.408], [9.756, 3.268, 22.409], [1.376, 6.46, 18.857], [9.76, 6.766, 22.415], [10.008, 10.311, 11.91], [3.56, 7.6, 15.146], [3.785, 9.253, 16.343], [7.128, 5.046, 18.24], [6.997, 5.017, 20.654], [4.64, 2.318, 15.897], [1.47, 1.652, 16.289], [7.45, 8.994, 14.82], [4.468, 1.516, 20.459], [7.319, 6.766, 22.472], [4.509, 10.267, 22.417], [8.109, 9.486, 17.248], [0.654, 10.679, 14.984], [8.464, 1.516, 22.041], [3.326, 2.894, 18.075], [4.509, 6.763, 22.413], [8.468, 8.515, 22.044], [1.752, 8.515, 20.654], [3.214, 5.014, 22.044], [7.316, 3.268, 22.471], [6.999, 8.514, 20.655], [5.879, 3.267, 20.943], [7.318, 10.264, 22.47], [1.862, 1.5, 18.248], [8.054, 1.767, 12.197], [5.88, 10.265, 20.944], [0.786, 3.298, 18.734], [9.416, 1.145, 15.142], [0.629, 3.266, 20.94], [8.816, 4.35, 17.504], [8.466, 5.016, 22.043], [1.743, 1.515, 20.653], [3.529, 6.124, 18.752], [0.631, 6.767, 20.944], [6.002, 3.406, 18.834], [8.771, 7.803, 16.102], [4.474, 8.521, 20.462], [4.506, 3.265, 22.412], [0.976, 4.674, 16.118], [4.464, 10.402, 14.926], [2.835, 3.496, 16.052], [1.81, 0.523, 13.4], [8.119, 3.855, 14.907], [8.54, 8.398, 13.045], [1.258, 6.9, 14.144], [4.957, 5.211, 14.128], [10.516, 7.233, 16.961]]}, "run_times": ["melt and quench of 2 cells with the learned potential PET-MAD, 64 runs (153 atoms): 1,870 to 5,090 s each on 4 vCPUs (AMD EPYC, Intel Xeon).", "r²SCAN relaxation, 128 runs (153 atoms): 103 to 1,250 s each on 16 vCPUs (AMD EPYC, Intel Xeon).", "HSE06 single point, 4 runs (153 atoms): 381 to 768 s each on 16 vCPUs (AMD EPYC, Intel Xeon)."]}